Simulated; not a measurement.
{"formula": "Ta3V3Rh2", "space_group": "R32", "property": "orbital make-up of the electronic states", "method": {"name": "r²SCAN, with Löwdin's projections of the states", "program": "our DFT code", "known_error": "In our tests on 61 crystals, our DFT code and VASP agreed within 0.05 eV on a centre and 1 point on a share nine times in ten, but another choice of orbitals often changes a share by 10 to 60% of itself, and typically moves a centre by 0.1 eV, or by 0.3 for an early metal's d and 0.7 for a metal's p."}, "notes": ["Our DFT code projects the states on free atoms' orbitals, made orthogonal by Löwdin's method, and our own script averages over energy, so counts and shares are approximate.", "A shell's centre is the mean energy of the middle 80% of its filled states, over all its element's atoms, and its marks are the means around their 10% and 90% points. Its count includes its share of the bonds, so a formally empty shell has one too.", "Energies are from the Fermi level, and states are counted down to −12 eV, or −17 for Ta 5d and V 3d. A shell may have gaps between its marks, so its centre is a mean and needn't be a level. Weight in a distant band can pull a mark far out, and the centre too.", "Densities of states are of both spins, and are converged to about 5%, except beside narrow peaks and in dips. Those at the Fermi level are averaged over about 0.1 eV, so beside a steep edge they take in its tail.", "The rest of the states lies in shells that aren't named, such as most elements' outer s, or in no orbital, as between the atoms. Most metals' empty p shells aren't projected on, so their neighbours' counts and shares take in part of that weight.", "These states are calculated without spin–orbit coupling, which would split Ta 5d."], "values": {"filled_shells": {"Ta 5d": {"electrons_per_atom": 4.0, "centre_eV": -2.48, "lower_mark_eV": -4.7, "upper_mark_eV": -0.8}, "V 3d": {"electrons_per_atom": 3.9, "centre_eV": -1.76, "lower_mark_eV": -4.2, "upper_mark_eV": -0.5}, "Rh 4d": {"electrons_per_atom": 8.1, "centre_eV": -3.59, "lower_mark_eV": -4.8, "upper_mark_eV": -1.7}}, "states_at_the_fermi_level_per_eV_per_atom": 0.47, "mean_states_per_eV_per_atom_in_ranges_from_the_fermi_level": {"−1.5 to 0 eV": 1.0, "−0.3 to 0 eV": 0.52, "0 to 0.3 eV": 0.99, "0 to 1.5 eV": 1.02}, "shares_at_the_fermi_level_percent": {"V 3d": 54, "Ta 5d": 23, "Rh 4d": 14, "the rest": 9}, "states_at_the_fermi_level_per_eV_per_atom_of_its_element": {"Ta 5d": 0.29, "V 3d": 0.68, "Rh 4d": 0.27}}, "structure": {"cell": {"a": 6.997, "c": 8.612}, "sites": [["Ta", "9d", 0.2533, 0, 0], ["V", "9e", 0.7534, 0, 0.5], ["Rh", "6c", 0, 0, 0.2515]], "relaxed_in": "r²SCAN", "starting_structure": "a calculated one from the Open Quantum Materials Database"}, "ground_state": {"method": "r²SCAN", "program": "our DFT code", "energy_above_hull_meV_per_atom": 26, "magnetic_order": "none"}, "notes_on_the_results": {"notes": ["Within 1.5 eV of the Fermi level the density of states, per eV and atom and averaged over about 0.1 eV, is highest (1.52) at the lower end of that range. Within 1.5 eV of the Fermi level it is lowest (0.45) at −0.05 eV."]}, "run_times": {"this_property": ["Our DFT code, r²SCAN single point with density of states (8 atoms, 7×7×7 k-mesh, 13×13×13 k-mesh for the density of states): 26 s on 16 vCPUs (AMD EPYC)."]}}